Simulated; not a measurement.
{"formula": "Ba3Pt", "space_group": "Cmcm", "property": "optical response and colour of a metal", "method": {"name": "r²SCAN+rVV10", "program": "dft", "known_error": "In our tests on 21 metals, its reflectance near 633 nm missed the measured one by 4 percentage points in the median, but by 19 to 28 in copper, TiN and AuAl₂, and in an earlier test by 38 in VN."}, "notes": ["The spectrum is that of independent particles, without local fields or spin–orbit coupling. The free electrons' damping isn't calculated, but taken as 0.1 eV. The transitions between bands are smeared by 0.1 eV, and their lifetimes, which would smooth peaks and dips, are left out.", "A reflectance is a flat surface's at normal incidence, and the colour is that of its mirror reflection in daylight. They and ε are means over polarisations. The film is free-standing and has that mean ε, and the sunlight is AM1.5G. The sphere is far smaller than the wavelength, and a value for a range is a mean over photon energy. The dip is the lowest clear local minimum from 390 to 750 nm, and its place is only rough.", "Local fields would change ε most for light polarised perpendicular to its layers.", "The lowest plasmon is taken as the first energy at which ε₁ rises through zero with an ε₂ under 2, or under 5 if that zero is sharp. The strongest peak of energy loss can lie far higher."], "caution": "The crystal's structure or ground state is in some doubt; see the notes after the results.", "structure": {"cell": {"a": 4.375, "b": 14.786, "c": 10.746}, "sites": [["Ba", "4c", 0, 0.093, 0.25], ["Ba", "8f", 0, 0.3497, 0.075], ["Pt", "4c", 0, 0.7404, 0.25]], "relaxed_in": "r²SCAN+rVV10", "starting_structure": "a calculated one from the Open Quantum Materials Database"}, "values": {"unscreened_plasma_energy_of_free_electrons_eV": 1.79, "polarisation_of_plasmon_and_onset": "none, as they are those of the mean ε", "lowest_plasmon_eV": 7.33, "interband_onset_eV": null, "reflectance_percent": {"450 nm": 31, "550 nm": 51, "633 nm": 55, "650 nm": 55}, "permittivity_at_633_nm": {"ε1": -4.8, "ε2": 9.8}, "dip_in_reflectance": {"wavelength_nm": 430, "reflectance_percent": 28}, "interband_ε2": {"0.5 eV": 55, "0.75 eV": 37, "1 eV": 21, "1.25 eV": 19, "1.5 eV": 19, "2 eV": 9.4, "3 eV": 5.8, "5 eV": 3.4}, "plasmonic_quality_−ε1/ε2_at_633_nm": 0.49, "colour_CIELAB": {"L*": 76, "a*": -2, "b*": 21, "C*": 21}, "sunlight_absorbed_by_an_opaque_piece_percent": 47, "daylight_through_a_10_nm_film_percent": 49, "width_of_hyperbolic_range_eV": 0.0, "absorption_of_a_small_sphere_in_water_um2_per_um3": {"400 to 700 nm": 34, "700 to 1350 nm": 7.8}, "mean_interband_ε2_from_800_to_2500_nm": 28}, "ground_state": {"method": "r²SCAN+rVV10", "program": "dft", "energy_above_hull_meV_per_atom": 63, "magnetic_order": "none"}, "notes_on_the_results": {"notes": ["The mean ε₁ first rises through zero at 0.16 eV, but with an ε₂ of 147 that is too damped to count as a plasmon. The lowest zero that is sharp, or has little loss, is the plasmon at 7.33 eV. By axis, the lowest plasmons are: 7.48 eV (a zero at 0.18 eV is too damped) along a, 2.76 eV (a zero at 0.17 eV is too damped) along b and 7.08 eV (a zero at 0.12 eV is too damped) along c.", "Up to 8 eV, the mean ε₂ of the transitions between bands has a local peak of 6.6 at 3.3 eV. It is already over 1 at 0.3 eV, the lowest energy that is looked at, so no onset is given. A clear window, in which it stays under 1 just above the plasmon, is looked for only where the plasmon lies under 5 eV.", "At 633 nm, by axis, ε is −3.2 + 9.8i along a, −6.8 + 9.3i along b and −4.5 + 10i along c. Depending on the polarisation, it reflects 50% along a, 61% along b and 54% along c, a contrast of 11 points.", "Between 0.5 and 5 eV, a small sphere of it in water absorbs with its most prominent peak at 2.60 eV, where its cross-section for each volume is 47 μm² per μm³ and ε is −1.6 + 3.7i for the polarisation that absorbs most. By 5 eV that cross-section has risen further, to 109. The sphere's plasmon needs ε₁ near −3.5 and a small ε₂.", "From 2.59 eV to 3.12 eV, ε₁ is negative for one polarisation and positive for another, and that is the widest of several such stretches. But to count as hyperbolic it has to be larger in size than ε₂ in both, and no such range is 0.05 eV wide. Within that stretch it comes nearest at 2.75 eV, where ε is 1.4 + 5.7i along a, −0.14 + 3.1i along b and −1.3 + 5.1i along c.", "The remaining notes are on the crystal's structure and ground state.", "The crystal lies 63 meV per atom above another structure of this formula, one from our own calculations in space group R-3."]}, "run_times": {"this_property": ["r²SCAN+rVV10 single point with independent-particle optics (8 atoms, 160 k-points, 40-point k-mesh for the optics, 180 bands, k·p interpolation between the k-points): 4.3 min on 4 vCPUs (Intel Xeon)."]}}